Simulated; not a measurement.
{"formula": "Ba4NiFe3O12", "space_group": "R-3m", "property": "relaxed structure and formation energy", "method": {"name": "r²SCAN+U (U = 2.4 eV on Ni and 2.5 eV on Fe)", "program": "dft", "known_error": "On oxides and halides with a U in our tests, it missed measured formation enthalpies by 0.03 eV per atom and volumes by 1% on average. Its competing phases and elements may have used any of our builds. Put on one zero, their energies agreed within 0.13 meV per atom in nine of ten, but about one magnetic run in fifty ended in another state."}, "notes": ["A learned potential took the relaxation's first steps, and DFT finished it. No distortion of lower symmetry was looked for, except any that an order of spins or orbitals brings, so the crystal may be unstable against one.", "The hull is built from a list of measured and predicted phases of these elements, in the same method. Most of those were relaxed by a learned potential and then loosely by DFT, which in a few left the potential's cell as it was.", "The energies of the metals with a U, and of O₂, F₂ and Cl₂, each have a shift that is fitted to measured formation enthalpies.", "The states at the Fermi level are averaged over about 0.1 eV.", "A label such as Ba1 counts that element's sites, in the structure's order.", "The formation energy is relative to bcc Ba, Ni's fitted energy, Fe's fitted energy and O₂'s fitted energy.", "Our list of phases has no other structure of this formula, so none was compared.", "r²SCAN+U can choose the wrong magnetic order, or give one to a crystal that really has none."], "caution": "Some of these results are doubtful; see the notes after them.", "values": {"formation_energy_eV_per_atom": -2.115, "energy_above_hull_meV_per_atom": 9, "band_gap_eV": 0.0, "states_at_fermi_level_per_eV_per_atom": 0.13, "unenhanced_sommerfeld_coefficient_mJ_per_K2_per_mol_of_atoms": 0.31, "density_g_per_cm3": 6.23, "volume_Å3_per_atom": 12.89, "magnetic_order": "ferromagnetic", "kind_of_order_is_decided_in_this_method": false, "net_moment_μB_per_formula_unit": 12.0, "dimensions_of_bonding": 3, "is_polar": false, "nearest_neighbours_Å": {"Ni–O": 1.87, "Fe–O": 1.91, "Ba–O": 2.84}, "neighbours": {"Ba1": "12 O (6 at 2.84, 3 at 2.85 and 3 at 2.89 Å) [BaO₁₂ cuboctahedron]", "Ba2": "12 O (6 at 2.84, 3 at 2.90 and 3 at 2.94 Å) [BaO₁₂ anticuboctahedron]", "Ni": "6 O at 1.87 Å [NiO₆ octahedron, angles 84 to 96°]", "Fe1": "6 O at 2.00 Å [FeO₆ octahedron]", "Fe2": "6 O (3 at 1.91 and 3 at 1.96 Å) [FeO₆ octahedron, angles 79 to 95°]", "O1": "1 Ni at 1.87 Å, 1 Fe at 1.96 Å (Ni–O–Fe 82°) and 4 Ba (2 at 2.84, 1 at 2.85 and 1 at 2.90 Å)", "O2": "2 Fe at 1.91 and 2.00 Å (177° apart) and 4 Ba (2 at 2.84, 1 at 2.89 and 1 at 2.94 Å)"}, "shortest_distances_of_other_pairs_Å": {"Ni–Fe": 2.51, "Ba–Fe": 3.38, "Ba–Ni": 3.44, "Fe–Fe": 3.9, "Ba–Ba": 3.91}, "lowest_mixture_of_other_formulas": [{"formula": "BaFeO3", "space_group": "R3m", "share_of_atoms": 0.75, "formation_energy_eV_per_atom": -2.208}, {"formula": "BaNiO3", "space_group": "P6_3/mmc", "share_of_atoms": 0.25, "formation_energy_eV_per_atom": -1.875, "structure_is_from": "the Materials Project"}], "energy_above_that_mixture_meV_per_atom": 9}, "structure": {"cell": {"a": 5.666, "c": 27.812}, "sites": [["Ba", "6c", 0, 0, 0.2123], ["Ba", "6c", 0, 0, 0.372], ["Ni", "3a", 0, 0, 0], ["Fe", "3b", 0, 0, 0.5], ["Fe", "6c", 0, 0, 0.0904], ["O", "18h", 0.1473, 0.8527, 0.9574], ["O", "18h", 0.1653, 0.8347, 0.1263]], "relaxed_in": "r²SCAN+U (U = 2.4 eV on Ni and 2.5 eV on Fe)", "before_relaxation": {"source": "a calculated one from the Open Quantum Materials Database", "space_group": "R-3m", "cell": {"a": 5.654, "c": 27.768}, "sites": [["Ba", "6c", 0, 0, 0.2122], ["Ba", "6c", 0, 0, 0.3724], ["Ni", "3a", 0, 0, 0], ["Fe", "3b", 0, 0, 0.5], ["Fe", "6c", 0, 0, 0.09], ["O", "18h", 0.1481, 0.8519, 0.9577], ["O", "18h", 0.1661, 0.8339, 0.1262]]}}, "notes_on_the_results": {"notes": ["Through its 12 O, Ba1 shares faces with 7 Ba and 7 Fe, and corners with 9 Ba and 3 Ni. Through its 12 O, Ba2 shares faces with 7 Ba, 3 Ni and 4 Fe, and corners with 9 Ba and 3 Fe. Through its 6 O, Ni shares faces with 6 Ba and 2 Fe, and corners with 6 Ba. Through its 6 O, Fe1 shares faces with 8 Ba, and corners with 6 Fe (Fe–O–Fe 177°). Through its 6 O, Fe2 shares faces with 7 Ba and 1 Ni, and corners with 3 Ba and 3 Fe (Fe–O–Fe 177°).", "The magnetic order is undecided, since the lowest states are too close to rank with confidence.", "The Fe ions lie on a symmetry axis and, by a rough count from the net moment, may have their d level partly filled, and no run started from a Jahn–Teller distortion that alternates from ion to ion. So r²SCAN+U could have missed a gap that needs such a distortion, or an order of the orbitals or charges.", "Occupations of the d shells' natural orbitals, out of 1 for each spin, with U = 2.5 eV on Fe and 2.4 eV on Ni: Ni, majority 0.99 × 3, 0.55 × 2 and minority 1.00, 0.99 × 2, 0.53 × 2; Fe1, majority 1.00 × 3, 0.93 × 2 and minority 0.25 × 2, 0.14 × 3; Fe2, majority 1.00 × 3, 0.85 × 2 and minority 0.33 × 2, 0.17 × 2, 0.16.", "The electrons with a U may settle in several states, and this is the lowest that a search found in this cell.", "It has no gap, as the valence and conduction bands overlap, by at least 0.33 eV.", "The crystal comes out as a metal with its U, which suits insulators: a U favours moments, and an order of charges or orbitals that would open a gap can be missed."]}, "run_times": {"relaxation_and_ground_state": ["The learned potential PET-OMat, first guess at the structure, which DFT may not use (20 atoms): 9 s on 4 vCPUs (Intel Xeon).", "r²SCAN+U single point, 24 runs (20 atoms, spin-polarised): from 10 s (25 k-points, light settings) to 49 s (32 k-points) on 4 vCPUs (AMD EPYC), summing to 12 min.", "r²SCAN+U single point, 12 runs (spin-polarised): from 10 s (20 atoms, 128 k-points, light settings) to 94 s (80 atoms, 64 k-points, light settings) on 16 vCPUs (AMD EPYC), summing to 6.5 min.", "r²SCAN+U search for the lowest filling of the orbitals, 3 runs (20 atoms, 16 k-points, spin-polarised, light settings): 15 s to 3.6 min each on 4 vCPUs (AMD EPYC), summing to 4.2 min.", "r²SCAN+U relaxation, 3 runs (spin-polarised, 6 steps): from 29 s (20 atoms, 196 k-points) to 50 s (40 atoms, 100 k-points) on 16 vCPUs (AMD EPYC), summing to 1.8 min.", "r²SCAN+U single point (20 atoms, 108 k-points, light settings): 20 s on 4 vCPUs (AMD EPYC).", "r²SCAN+U single point with band energies, 4 runs (20 atoms, 392 k-points, spin-polarised): from 23 s (bands at 3 k-points) to 63 s (bands at 300 k-points) on 16 vCPUs (AMD EPYC), summing to 2.6 min.", "Together these used 4.0 vCPU-hours."]}}